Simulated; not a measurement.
{"formula": "ZrMn2Ge2", "space_group": "I4/mmm", "property": "plasma frequency and Fermi velocity", "method": {"name": "r²SCAN", "program": "The DFT code and BoltzTraP2 26.3.1", "known_error": "In our tests on 28 metals, its plasma frequencies missed the measured ones by 13% in the median and were mostly too high, most of all in the magnets Fe and FeSn, at 1.7 and 2.6 times the measured."}, "notes": ["BoltzTraP2 interpolated the bands from 556 irreducible k-points. The sums over the Fermi surface are at 300 K, without spin–orbit coupling. The plasma frequency is Drude's, unscreened. All electrons are taken to have one mean free path λ, which isn't calculated. Correlations that make electrons heavier are left out.", "These are the figures of the magnetic order that is given, and can change much with that order.", "The remaining notes are on the crystal's structure and ground state.", "r²SCAN can give a metal moments that are too large, or that the real one lacks, and can choose the wrong order."], "structure": {"cell": {"a": 3.778, "c": 10.968}, "sites": [["Zr", "2a", 0, 0, 0], ["Mn", "4d", 0, 0.5, 0.25], ["Ge", "4e", 0, 0, 0.3893]], "relaxed_in": "r²SCAN", "starting_structure": "a calculated one from the Open Quantum Materials Database"}, "values": {"plasma_frequency_eV": 4.02, "rms_fermi_velocity_1e5_m_per_s": 4.56, "resistivity_times_mean_free_path_1e-16_ohm_m2": 15.1, "lowest_plasma_frequency_eV": 3.72, "highest_plasma_frequency_eV": 4.57, "resistivity_times_mean_free_path_along_best_axis_1e-16_ohm_m2": 13.2, "resistivity_times_mean_free_path_along_worst_axis_1e-16_ohm_m2": 16.3, "spin_polarisation_of_current_percent": 26}, "ground_state": {"method": "r²SCAN", "program": "dft", "energy_above_hull_meV_per_atom": 69, "magnetic_order": "ferromagnetic"}, "notes_on_the_results": {"notes": ["The plasma frequency is 3.72 eV in the ab plane and 4.57 along c, with a root mean square of 4.02.", "The resistivity times λ is 16.3 × 10⁻¹⁶ Ω m² in the ab plane and 13.2 along c, with a harmonic mean of 15.1.", "The mean plasma frequency is 3.19 eV for the majority spin and 2.44 eV for the minority spin, which add in squares. In these sums the two spins have 0.23 and 0.23 states per eV and atom, with root-mean-square velocities of 5.13 and 3.91 × 10⁵ m/s. With one relaxation time, the current's spin polarisation is 26%, in favour of the majority spin."]}, "run_times": {"this_property": ["r²SCAN single point with band energies (5 atoms, 1,176 k-points, bands at 89 k-points, spin-polarised): 21 s on 4 vCPUs (AMD EPYC).", "r²SCAN single point with band energies, 4 runs (5 atoms, 1,176 k-points, spin-polarised): from 11 s (bands at 244 k-points) to 13 s (bands at 556 k-points) on 16 vCPUs (AMD EPYC), summing to 47 s.", "BoltzTraP2, band interpolation and Boltzmann transport, 3 runs (5 atoms, 8 bands): from 7 s (89 irreducible k-points) to 10 s (556 irreducible k-points) on 4 vCPUs (AMD EPYC), summing to 25 s.", "Together these used 16 vCPU-minutes."]}}